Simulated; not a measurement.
{"formula": "RbLiFe2Br8", "space_group": "C2/m", "property": "Bader charges", "method": {"name": "r²SCAN+U+rVV10 (U = 2.5 eV on Fe), with Bader's analysis of the density", "program": "our DFT code", "known_error": "In our tests on over 100 crystals, our DFT code's and VASP's mean charges of an element differed by 0.01 e in the median, and by about 0.3 e at most, in perchlorates, where our DFT code's match a calculation with all the electrons."}, "notes": ["A Bader charge is not an oxidation state: in a salt it's usually smaller, and in an alloy it also counts how the atoms share the space.", "Our own script averages the atoms' charges, and gives any maximum of the density on a bond between two like atoms of a non-metal or metalloid to those atoms.", "The remaining notes are on the crystal's structure and ground state.", "In our tests on five chlorides and bromides, the gap in r²SCAN with a U was up to 1.5 eV too narrow.", "r²SCAN+U+rVV10 can choose the wrong magnetic order, or give one to a crystal that really has none."], "values": {"mean_charges_e": {"Rb": 0.88, "Li": 0.91, "Fe": 1.43, "Br": -0.58}, "mean_basin_volumes_Å3": {"Rb": 30.1, "Li": 3.9, "Fe": 12.4, "Br": 39.2}}, "structure": {"cell": {"a": 10.771, "b": 7.572, "c": 9.639, "beta": 99.9}, "sites": [["Rb", "2a", 0, 0, 0], ["Li", "2c", 0, 0, 0.5], ["Fe", "4i", 0.3974, 0, 0.7121], ["Br", "4i", 0.2481, 0, 0.5054], ["Br", "4i", 0.3174, 0, 0.924], ["Br", "8j", 0.0306, 0.2506, 0.7108]], "relaxed_in": "r²SCAN+U+rVV10 (U = 2.5 eV on Fe)", "starting_structure": "a calculated one from the Alexandria database"}, "ground_state": {"method": "r²SCAN+U+rVV10", "program": "our DFT code", "energy_above_hull_meV_per_atom": 35, "magnetic_order": "antiferromagnetic"}, "notes_on_the_results": {"notes": ["The basins leave out 4% of the cell, where the density is under 0.001 electrons per bohr³."]}, "run_times": {"this_property": ["Our DFT code, r²SCAN+U+rVV10 single point with Bader charges (24 atoms, 54 k-points, spin-polarised): 56 s on 16 vCPUs (Intel Xeon)."]}}